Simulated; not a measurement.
{"film": "Ni2Si", "face": "δ-Ni₂Si(100)", "precursor": "Ni(dmap)2", "co_reactants": ["Si2H6"], "abbreviations": {"Hdmap": "1-dimethylamino-2-propanol, C5H13NO", "dmap": "1-dimethylamino-2-propoxide, C5H12NO"}, "about": "A calculated cycle of thermal atomic layer deposition (ALD), in growth on one face of the film itself, so it says nothing of nucleation on another material. Its values are calculated, and use a measurement only where they say so. The precursor and the process may never have been tried, and volatility wasn't calculated. * marks an adsorbed species, (g) a gas and (s) a solid. Formulas show which atoms are joined, and no multiple bonds.", "caveat": "In rev-vdW-DF2's tests of this slab with Cl, CO and an adatom, a finer k-mesh than the energies' moved an energy of adsorption by up to 0.007 eV (0.5%), a wider cell (where the site was the same) by 0.009 eV (0.7%), and more held layers by 0.07 eV (5.0%), where the percentages are of those energies' mean size. The film is taken to be this form of the crystal, though it may grow in another, or be amorphous.", "series": ["Thermal ALD on δ-Ni₂Si(100) with Si2H6, in which the metal's precursor changes", "Thermal ALD on δ-Ni₂Si(100) from Ni(dmap)2, in which the co-reactant changes", "Thermal ALD from Ni(dmap)2 and Si2H6, in which the film or its face changes"], "conditions": "Ni(dmap)2 at 10 Pa for 2 s, then Si2H6 at 100 Pa for 10 s, each followed by 5 s in vacuum.", "method": {"slab": "The slab was cut from the crystal at rev-vdW-DF2's lattice (a = 5.016, b = 3.715, c = 7.040 Å), and is 6.9 Å thick, with its lowest 44% of atoms held and Ni outermost. In rev-vdW-DF2 it had the lowest surface energy, by only 1 to 3%, of 57 endings of 9 low-index faces that aren't polar, each in its smallest cell, at chemical potentials midway between those of the film's equilibria with its two neighbouring solids.", "dft": "Plane-wave PAW DFT in our DFT code. Each adsorbed fragment and each step was calculated alone on a slab about 11 to 14 Å wide. Learned potentials proposed poses and paths, and rev-vdW-DF2 gave the structures and the adsorbates' harmonic vibrations. r²SCAN+rVV10, optB88-vdW and RPBE are single points on those. optB88-vdW is close kin to rev-vdW-DF2, so their agreement shows little. RPBE has no dispersion, and can leave a molecule unbound on those structures, which acts as a false barrier to its landing, so its kinetics means little for bulky precursors.", "network": "The steps were listed by rule: the loss of each ligand, the scissions of small fragments, chosen transfers of H and of ligands, and the ways to volatile products. A step outside that list may be faster. A metal complex or silane that any of our cycles doses is taken only in the pose in which it lands, even where a step makes it on the face. Some have a form that is lower by 0.2 to about 2 eV, so such a step can be far too slow. A larger ligand breaks down only by the one or two routes that a rough search with the learned potential PET-MAD found easiest, and takes H in one order. That choice matters: for one Ru precursor, adding other cycles' carbon fragments cut the growth 7 to 600 times, and the precursor's own deposition thousands of times.", "rates": "Harmonic transition-state theory, on the adsorbates' own modes less a saddle's lowest, with those under 50 cm⁻¹ raised to that, and ideal gases with their full entropy. There's no tunnelling, and equivalent paths count once. Diffusion and a molecule's landing in its adsorbed state are assumed to have no barrier. An atom joins or leaves a solid, with no barrier, as a bare adatom. On a flat face a lone one usually lies well above the solid, so the last ligand may leave more easily at a real step or island. A metal atom can also do so with one of the face's O, as at a kink, and in a further run with one halogen. Either can give etching, which may or may not be real. Where DFT's layers of a compound film's own elements, or of Al or Zn, gather into islands, atoms also pass straight between those and the solids, which can speed etching as well as growth, though a step's values are a lone adatom's. Other atoms first have to leave theirs.", "simulation": "Our own mean-field rate equations, with 15 sites a nm² and nothing fitted to measurements, ran from the clean face for up to 100 cycles. Residues can go on building up for thousands, so even a growth that isn't marked as still changing may later fall, or stop. By-products never return, one with a metal, Si or B but no C or H leaves no faster than its vapour pressure in that functional allows (where it isn't also a reactant, and the calculated solids and 100 Pa of O2 can make it up; RPBE's is often many powers of ten above the others', and can give false etching), and the face keeps its structure. In a cycle, residues stay on top and block the face, and a solid that their chemical potentials favour is only noted. The precursor was also run by itself, on the steps that all its cycles on this face share, and once more with its metal's carbides, nitrides, oxides and phosphides free to grow and one atomic layer of the film within reach. Any carbon of its own can also become graphite, with no barrier, in a third such run, and in no other. In those three its own O, and its N except on a nitride, are crowded as its other fragments are. No other solid has a surface of its own, so the model can miss the growth of an oxide that ends a real window. The cycles ended sooner only where they repeated exactly, or were very slow to integrate. Any others are marked as still changing if their deposit varied by over 5% plus 0.005 atoms a nm² in the last 30, unless they swing. A swing's mean can depend on the time steps. The metal and each calculated compound of the film's two elements can grow, with no barrier to nucleation or to mixing, though a bare metal atom reaches a compound only through its pure solid, and one atomic layer of the earlier film can react in each cycle, or in the whole of a reactant's run by itself. Many windows rest on that depth. Si or B that nothing takes up stays adsorbed, so its dose limits itself by assumption. Bare foreign adatoms that are under 1e-20 a site name no solid, unless the face also holds islands of them, or bare carbon chains.", "crowding": "A fragment's binding weakens as in DFT's layers of it, or of one with the same two or more atoms other than H, and steeply beyond the densest, which a small cell can make too sharp for a large ligand. Any other, and NH3, is raised by the layer's spreading pressure times its van der Waals footprint, and if it's volatile by at most its binding. Any attraction in DFT's layers is left out, unless single atoms gather into islands. A gas with a calculated vapour pressure counts as volatile above 1e-4 Pa, a sharp switch that can itself start or stop the growth. Only this cycle's own layers lend their curves, so another cycle on this face may crowd the same fragment differently. A molecule that may lie on top of the layer takes almost no room, so one that evaporates slowly can pile up past a layer. A metal complex's saddle is raised as its reactants are, and any other by the mean of its two sides. There are no hydrogen bonds between unlike species, so NH3 and H2O are hindered too much. In 5678 of our rev-vdW-DF2 calculations of a fragment or a saddle in a layer of another, made after this rule was chosen, the mean rise was 0.52 eV, and 0.80 eV by this rule, whose mean error was 0.50 eV (77% of the rises' mean size). 40% of those layers were of O, CO, Cl or F, and 75% on pure metals. A full layer can jam, since a step's products need their whole size in it, which can give a false lack of growth. Growth can be very sensitive to those sizes: making one residue 7% smaller cut one cycle's a hundredfold, and giving fragments that differ only in H their own sizes, in place of one, moved some onsets by over 200 K, in several functionals alike. The model also assumes that H crowds only H, that bare metal atoms crowd only each other, that a co-reactant's own O, N, halogen, Si, B, Al or Zn species crowd only each other (but for O beside a halide or oxide precursor), and that all the rest crowd each other. In DFT's layers those groups do crowd each other. The assumption stands in for a real layer's defects and for reactions on top of it, so the groups' amounts can add up to more than a real face holds. One further run has a single group. Where a layer was calculated in two cells, and its lone fragment binds more strongly in the wider one than in the narrower, that gain is left out, as is any smaller repulsion."}, "checks_against_measurements": ["This model missed our pass mark against published processes (70% of each outcome right, and temperatures within 50 K, better than guessing their median and 75% in order). So did an earlier version, whose cases guided its changes. It ran at its own doses, on flat faces, and is fitted to no case, but wasn't built blind to any. Growth counted, self-limited or not, at any temperature that the paper tried, unless one foreign solid stayed favoured. The figures are rev-vdW-DF2's. Its new cases are too few for a pass. Of 6 processes that grew the metal, it grew it in 3, but all of those are just old cases with one more dose. In 6 that grew an oxide or a nitride, it grew no metal, but nothing else either. For 7 precursors, its temperatures of decomposition were a mean 219 K from the published ones (42% of the absolute temperature; +162 K with its sign), or 120 K (23%; +40 K) if their carbon can become graphite, against 85 K for guessing their median. Many of the published ones are only upper bounds, and one is disputed. On the old cases, which are no test of the changes, it grew the metal in 19 of the 24 that did (RPBE in 4, and rev-vdW-DF2 in 2 if every adsorbate crowds every other), and wrongly in 3 of the 11 that didn't. It was off by 78 K (16%; +58 K) in 18 lowest reported temperatures of growth, against 47 K for guessing, and by 267 K (50%; +255 K) in 8 of decomposition, or 126 K (24%; +37 K) with graphite, against 86 K. Temperatures outside 50 to 650 °C count as those ends, and without graphite 9 of the 15 precursors didn't decompose below 650 °C. Most of the processes that grew the metal burn the ligands of Ru, Rh or Ir, and none confirms the model's growth from a chloride, or of a silicide or an aluminide.", "Against the tabulated enthalpies of 26 whole reactions of 12 precursors (halides, carbonyls and RuO₄), for each molecule of precursor, the mean absolute error was 1.57 eV (47% of the mean size) in rev-vdW-DF2, 1.59 (47%) in r²SCAN+rVV10, 1.94 (57%) in optB88-vdW and 1.76 (52%) in RPBE. Every one was too far uphill in every method, so the methods' spread doesn't show this error. VASP repeated three of them in all but RPBE, and was a further 0.05 to 0.36 eV uphill (2% to 13% of the error). In rev-vdW-DF2, 93 differences between them of over 0.3 eV (5.1 on average) were 15% off, and 95% had the right sign. So rev-vdW-DF2 missed our pass mark (0.5 eV and 15%). For 3 that burn two precursors' ligands, the mean absolute error was 5.53 eV (8.9% of the mean size) in rev-vdW-DF2, 4.46 (7.1%) in r²SCAN+rVV10, 5.67 (9.1%) in optB88-vdW and 4.88 (7.8%) in RPBE. So rev-vdW-DF2 missed our pass mark (the same).", "Against 15 barriers of small molecules on Ru, Rh, Ir and NiAl, derived from measurements (three are those of functionals that match molecular beams, one of them RPBE), the mean absolute error was 0.41 eV (46% of the mean size) in rev-vdW-DF2, 0.50 (55%) in r²SCAN+rVV10, 0.35 (39%) in optB88-vdW and 0.16 (18%) in RPBE. On average rev-vdW-DF2 put the 7 from the gas 0.56 eV (77%) too low, the 5 splittings on the surface 0.29 eV (31%) too low and the 3 recombinations 0.28 eV (22%) too high. In rev-vdW-DF2, 29 differences between them of over 0.2 eV (0.87 on average) were 58% off, and 86% had the right sign. So rev-vdW-DF2 missed our pass mark (0.2 eV and 25%, with differences under 50% off and 85% right in sign). RPBE met it. Trends between faces are barely tested. No measured case had a halogen, a precursor or a large ligand, or was on Mo or a silicide.", "Against 9 binding energies of H, O and small molecules on Ru, Rh and Ir, derived from measurements, the mean absolute error was 0.33 eV (29% of the mean size) in rev-vdW-DF2, 0.49 (43%) in r²SCAN+rVV10, 0.33 (29%) in optB88-vdW and 0.29 (25%) in RPBE. In rev-vdW-DF2, all of them were too strong. RPBE's error is mostly that of NH₃ and two alkanes, which it binds too weakly or not at all. In rev-vdW-DF2, 7 differences between them of over 0.2 eV (0.61 on average) were 25% off, and 100% had the right sign. So rev-vdW-DF2 missed our pass mark (0.2 eV and 25%, with differences under 50% off and 85% right in sign). Trends between faces are barely tested. No measured case had a halogen, a precursor or a large ligand, or was on Mo or a compound."], "this_network": {"fragments": 109, "steps": {"with a saddle": 158, "with no saddle on their lowest proposed path": 2, "with an estimated top": 1}, "layers": 21}, "how_steps_are_given": "Each functional's list is the reaction energy and the barrier (electronic, in eV), and log10 of the rate constant per second at 200, 300 and 400 °C. All are for the bare face, and count from reactants that lie apart, so crowding changes them. A rate is the constant times each reactant's coverage, and a landing's is for one site at its dose's pressure. The bonds and the prefactor are rev-vdW-DF2's, and the prefactor goes with the electronic barrier at 300 °C. The lists of fastest steps rank only scissions, chosen transfers and desorption, and not additions or most other reverse steps, which may be faster.", "cycle": {"simulation": "rev-vdW-DF2's at 400 °C", "outcome": "self-limited growth, off the film's composition, with solid C favoured", "its last cycle's balance for each Ni atom, to two figures, without traces but with side reactions, which an endless supply of gas can make huge": "Ni(dmap)2(g) + Si2H6(g) → NiSi2(s) + 1.6 CH3N(CH3)CH2C(CH3)O(g) + 0.54 C2H2(g) + 0.38 HCN(g) + 0.37 CO(g) + 5.3 H2(g)", "route": "One closed route along that cycle's net flows, for one unit of NiSi2. Others run beside it, so its net reaction needn't be the balance.", "net": {"reaction": "Ni(dmap)2(g) + Si2H6(g) → NiSi2(s) + 2 CH3N(CH3)CH2C(CH3)O(g) + 4 H2(g)", "electronic energy, and free energy at 200, 300 and 400 °C with each gas at 1 bar, in eV": {"rev-vdW-DF2": [-0.52, -3.75, -4.33, -4.92], "r²SCAN+rVV10": [-0.16, -3.4, -3.98, -4.56], "optB88-vdW": [-0.12, -3.35, -3.93, -4.52], "RPBE": [-0.91, -4.14, -4.72, -5.31]}, "agreement": "The functionals agree on the sign at 300 °C, where they differ by up to 0.79 eV, or 19% of its mean size.", "by_other_methods": {"about": "Enthalpy at 298 K, partly from measurement. The gases and the solid's free atoms are in each method, in Gaussians, with rev-vdW-DF2's vibrations. The atoms condense by their elements' measured enthalpies of sublimation (CRC Handbook, 2000), and a compound forms from its elements in rev-vdW-DF2. It has no spin–orbit coupling, whose lowering of a heavy atom would put deposition further downhill. No rate or simulation uses it. Against the tabulated enthalpies of 12 reductions of gaseous halides and oxides by H₂, the mean absolute error was 0.46 eV (20% of the mean size) in ωB97M-V, 0.55 (23%) in ωB97M(2) and 0.35 (15%) in CCSD(T). So ωB97M-V missed our pass mark (0.5 eV and 15%). On the 26 reactions by which the slabs' methods were checked, the mean absolute error was 0.72 eV (21% of the mean size) in ωB97M-V, 0.85 (25%) in ωB97M(2) and 0.32 (9.4%) in CCSD(T). On the 3 that burn ligands, the mean absolute error was 1.68 eV (2.7% of the mean size) in ωB97M-V, 1.68 (2.7%) in ωB97M(2) and 0.32 (2.1%) in CCSD(T) (on the 1 that gave a value). No scored case had Rh or Ir. The double hybrid ωB97M(2) can break down on Ni and Co complexes: it gives 4.0 eV for Ni(CO)4 → Ni + 4 CO, over twice CCSD(T)'s 1.9. No scored case had Co.", "enthalpy_at_25_°C_eV": {"CCSD(T)": -0.32, "ωB97M-V": -0.88, "ωB97M(2)": 0.02}}}, "doses": [{"dose": "Ni(dmap)2", "sum": "Ni(dmap)2(g) + 2 Si* → NiSi2(s) + 2 CH3N(CH3)CH2C(CH3)O(g) + H2(g)", "steps": [{"step": "Ni(dmap)2(g) → Ni(dmap)2*", "rev-vdW-DF2": [-2.64, 0.0, 3.7, 3.7, 3.6], "r²SCAN+rVV10": [-3.05, 0.0, 3.7, 3.7, 3.6], "optB88-vdW": [-2.81, 0.0, 3.7, 3.7, 3.6], "RPBE": [-0.37, 0.0, 1.3, 0.8, 0.5]}, {"step": "Ni(dmap)2* → Ni(dmap)* + dmap*", "note": "Its top is the highest of several saddles.", "rev-vdW-DF2": [-1.8, 0.43, 9.4, 10.1, 10.6], "r²SCAN+rVV10": [-1.67, 0.63, 7.2, 8.3, 9.1], "optB88-vdW": [-1.76, 0.52, 8.4, 9.3, 10.0], "RPBE": [-1.87, 0.52, 8.4, 9.3, 10.0], "bonds_at_the_saddle": "Ni–O 3.12 Å", "log10_prefactor": 13.9}, {"step": "Ni(dmap)* → Ni(CH3N(CH3)CH2C(CH3)O)* + H*", "rev-vdW-DF2": [0.35, 0.81, 6.6, 7.9, 8.8], "r²SCAN+rVV10": [0.28, 0.79, 6.8, 8.1, 8.9], "optB88-vdW": [0.5, 0.89, 5.8, 7.2, 8.2], "RPBE": [0.46, 0.84, 6.3, 7.6, 8.6], "bonds_at_the_saddle": "C–H 1.93 Å", "log10_prefactor": 15.0}, {"step": "Ni(CH3N(CH3)CH2C(CH3)O)* → Ni* + CH3N(CH3)CH2C(CH3)O*", "note": "Its lowest proposed path had no saddle. Any further barrier is the height of a pose on that path over the lowest one.", "rev-vdW-DF2": [0.07, 0.4, 8.3, 9.1, 9.6], "r²SCAN+rVV10": [0.12, 0.49, 7.3, 8.2, 8.9], "optB88-vdW": [0.05, 0.35, 8.8, 9.5, 9.9], "RPBE": [0.02, 0.27, 9.7, 10.2, 10.5], "log10_prefactor": 12.6}, {"step": "dmap* → CH3N(CH3)CH2C(CH3)O* + H*", "rev-vdW-DF2": [0.53, 1.1, 2.9, 4.7, 6.0], "r²SCAN+rVV10": [0.53, 1.14, 2.5, 4.4, 5.8], "optB88-vdW": [0.61, 1.17, 2.2, 4.1, 5.5], "RPBE": [0.43, 1.19, 2.0, 4.0, 5.4], "bonds_at_the_saddle": "C–H 1.65 Å", "log10_prefactor": 14.4}, {"step": "CH3N(CH3)CH2C(CH3)O* → CH3N(CH3)CH2C(CH3)O(g)", "times": "2", "rev-vdW-DF2": [2.02, 2.02, -0.7, 2.9, 5.3], "r²SCAN+rVV10": [2.35, 2.35, -4.2, 0.0, 2.9], "optB88-vdW": [2.06, 2.06, -1.1, 2.5, 5.0], "RPBE": [0.53, 0.53, 13.0, 13.1, 13.1], "log10_prefactor": 20.6}, {"step": "2 H* → H2*", "rev-vdW-DF2": [-0.04, 0.4, 9.3, 10.1, 10.7], "r²SCAN+rVV10": [-0.05, 0.37, 9.7, 10.4, 10.9], "optB88-vdW": [-0.09, 0.4, 9.4, 10.2, 10.7], "RPBE": [-0.01, 0.47, 8.7, 9.6, 10.2], "bonds_at_the_saddle": "H–H 1.59 Å", "log10_prefactor": 13.7}, {"step": "H2* → H2(g)", "rev-vdW-DF2": [0.58, 0.58, 9.0, 9.9, 10.6], "r²SCAN+rVV10": [0.73, 0.73, 7.4, 8.6, 9.5], "optB88-vdW": [0.52, 0.52, 9.7, 10.5, 11.1], "RPBE": [0.37, 0.37, 11.2, 11.7, 12.1], "log10_prefactor": 15.0}, {"step": "Ni* → Ni(s)", "reaction_energy_eV": {"rev-vdW-DF2": -0.06, "r²SCAN+rVV10": -0.2, "optB88-vdW": -0.02, "RPBE": 0.08}}, {"step": "1/2 Ni(s) + Si* → 1/2 NiSi2(s)", "times": "2", "reaction_energy_eV": {"rev-vdW-DF2": -0.05, "r²SCAN+rVV10": -0.16, "optB88-vdW": -0.03, "RPBE": 0.04}}]}, {"dose": "Si2H6", "sum": "Si2H6(g) → 3 H2(g) + 2 Si*", "steps": [{"step": "Si2H6(g) → Si2H6*", "rev-vdW-DF2": [-3.0, 0.0, 5.0, 5.0, 4.9], "r²SCAN+rVV10": [-3.45, 0.0, 5.0, 5.0, 4.9], "optB88-vdW": [-2.71, 0.0, 5.0, 5.0, 4.9], "RPBE": [-2.06, 0.0, 5.0, 5.0, 4.9]}, {"step": "Si2H6* → SiH3SiH2* + H*, with no saddle by assumption", "note": "Many starts of Si2H6* fell apart as they relaxed on the learned potential PET-MAD, so the simulation lets it split and rejoin with no saddle, beside any path that has one. DFT didn't test that.", "reaction_energy_eV": {"rev-vdW-DF2": -0.13, "r²SCAN+rVV10": -0.14, "optB88-vdW": -0.1, "RPBE": -0.1}}, {"step": "SiH3SiH2* → SiH2* + SiH3*", "rev-vdW-DF2": [-0.35, 0.37, 9.0, 9.6, 10.0], "r²SCAN+rVV10": [-0.5, 0.41, 8.6, 9.3, 9.7], "optB88-vdW": [-0.21, 0.39, 8.8, 9.4, 9.9], "RPBE": [-0.21, 0.42, 8.4, 9.1, 9.6], "bonds_at_the_saddle": "Si–Si 3.44 Å", "log10_prefactor": 12.9}, {"step": "SiH3* → SiH2* + H*", "rev-vdW-DF2": [0.37, 0.37, 9.9, 10.5, 11.0], "r²SCAN+rVV10": [0.43, 0.43, 9.4, 10.1, 10.7], "optB88-vdW": [0.39, 0.41, 9.6, 10.3, 10.8], "RPBE": [0.35, 0.37, 9.9, 10.5, 11.0], "bonds_at_the_saddle": "Si–H 2.37 Å", "log10_prefactor": 13.8}, {"step": "SiH2* → SiH* + H*", "times": "2", "rev-vdW-DF2": [0.03, 0.34, 10.3, 10.8, 11.2], "r²SCAN+rVV10": [0.02, 0.41, 9.5, 10.2, 10.7], "optB88-vdW": [0.06, 0.37, 9.9, 10.5, 10.9], "RPBE": [-0.06, 0.3, 10.6, 11.1, 11.5], "bonds_at_the_saddle": "Si–H 2.30 Å", "log10_prefactor": 13.8}, {"step": "SiH* → Si* + H*", "times": "2", "rev-vdW-DF2": [-0.02, 0.22, 11.4, 11.7, 12.0], "r²SCAN+rVV10": [0.17, 0.29, 10.7, 11.1, 11.5], "optB88-vdW": [0.01, 0.29, 10.7, 11.2, 11.5], "RPBE": [-0.05, 0.37, 9.9, 10.5, 10.9], "bonds_at_the_saddle": "Si–H 1.91 Å", "log10_prefactor": 13.7}, {"step": "2 H* → H2*", "times": "3", "values": "as above"}, {"step": "H2* → H2(g)", "times": "3", "values": "as above"}]}]}, "competing_reactions": {"fastest_steps_of_each_reactant_and_ligand": {"Ni(dmap)2*": [{"step": "Ni(dmap)2* → Ni(dmap)* + dmap*", "values": "as above"}, {"step": "Ni(dmap)2* → Ni(CH3N(CH3)CH2C(CH3)O)(dmap)* + H*", "rev-vdW-DF2": [-0.62, 1.15, 2.6, 4.5, 5.8], "r²SCAN+rVV10": [-0.58, 1.13, 2.8, 4.6, 5.9], "optB88-vdW": [-0.43, 1.28, 1.3, 3.4, 4.8], "RPBE": [-0.24, 1.28, 1.3, 3.3, 4.8], "bonds_at_the_saddle": "C–H 1.63 Å", "log10_prefactor": 14.6}, {"step": "Ni(dmap)2* → Ni(CH3N(CH2)CH2CH(CH3)O)(dmap)* + H*", "rev-vdW-DF2": [-0.54, 1.11, 2.4, 4.2, 5.5], "r²SCAN+rVV10": [-0.54, 1.2, 1.4, 3.4, 4.8], "optB88-vdW": [-0.28, 1.19, 1.6, 3.5, 4.9], "RPBE": [0.04, 1.22, 1.2, 3.3, 4.7], "bonds_at_the_saddle": "C–H 1.58 Å", "log10_prefactor": 14.0}, {"step": "Ni(dmap)2* → Ni(dmap)2(g)", "rev-vdW-DF2": [2.64, 2.64, -8.8, -4.0, -0.7], "r²SCAN+rVV10": [3.05, 3.05, -13.1, -7.6, -3.7], "optB88-vdW": [2.81, 2.81, -10.5, -5.5, -1.9], "RPBE": [0.37, 0.37, 13.0, 13.1, 13.1], "log10_prefactor": 19.2}], "Si2H6*": [{"step": "Si2H6* → SiH3SiH2* + H*", "rev-vdW-DF2": [-0.13, 0.02, 13.0, 13.1, 13.1], "r²SCAN+rVV10": [-0.14, 0.01, 13.0, 13.1, 13.1], "optB88-vdW": [-0.1, 0.04, 12.9, 12.9, 13.0], "RPBE": [-0.1, 0.03, 12.9, 13.0, 13.0], "bonds_at_the_saddle": "Si–H 2.08 Å", "log10_prefactor": 13.3}, {"step": "Si2H6* → 2 SiH3*", "rev-vdW-DF2": [-0.85, 0.8, 4.6, 6.2, 7.4], "r²SCAN+rVV10": [-1.06, 0.95, 2.9, 4.8, 6.2], "optB88-vdW": [-0.7, 0.67, 5.9, 7.3, 8.3], "RPBE": [-0.66, 0.83, 4.2, 5.9, 7.1], "bonds_at_the_saddle": "Si–Si 3.29 Å", "log10_prefactor": 13.2}, {"step": "Si2H6* → Si2H6(g)", "rev-vdW-DF2": [3.0, 3.0, -14.2, -8.6, -4.7], "r²SCAN+rVV10": [3.45, 3.45, -19.0, -12.5, -8.0], "optB88-vdW": [2.71, 2.71, -11.1, -6.0, -2.5], "RPBE": [2.06, 2.06, -4.2, -0.3, 2.4], "log10_prefactor": 17.8}], "dmap*": [{"step": "dmap* → CH3N(CH2)CH2CH(CH3)O* + H*", "rev-vdW-DF2": [0.41, 1.04, 3.4, 5.1, 6.2], "r²SCAN+rVV10": [0.38, 1.0, 3.7, 5.3, 6.5], "optB88-vdW": [0.51, 1.12, 2.5, 4.3, 5.6], "RPBE": [0.53, 1.17, 1.9, 3.9, 5.2], "bonds_at_the_saddle": "C–H 1.73 Å", "log10_prefactor": 14.2}, {"step": "dmap* → CH3N(CH3)CH2C(CH3)O* + H*", "values": "as above"}]}, "the_precursor_alone": {"about": "One dose and purge of the precursor on the clean face at 400 °C, in rev-vdW-DF2's simulation.", "gases_given_off_less_taken_up_per_nm2": {"H2(g)": 21, "CH3N(CH3)CH2C(CH3)O(g)": 8.1, "Ni(dmap)2(g)": -6.2, "HCN(g)": 4.2, "CO(g)": 1.9, "CH4(g)": 0.66, "C2H2(g)": 0.27}, "left_on_each_nm2": {"CHCHC*": 4.5, "Ni*": 2.5, "O*": 2.2, "SiOCH(CH2N(CH3)2)(CH3)*": 0.23}, "one_of_its_routes": "Ni(dmap)2(g) → Ni* + 2 CH3N(CH3)CH2C(CH3)O(g) + H2(g)", "steps": [{"step": "Ni(dmap)2(g) → Ni(dmap)2*", "values": "as above"}, {"step": "Ni(dmap)2* → Ni(dmap)* + dmap*", "values": "as above"}, {"step": "Ni(dmap)* → Ni(CH3N(CH3)CH2C(CH3)O)* + H*", "values": "as above"}, {"step": "Ni(CH3N(CH3)CH2C(CH3)O)* → Ni* + CH3N(CH3)CH2C(CH3)O*", "values": "as above"}, {"step": "dmap* → CH3N(CH3)CH2C(CH3)O* + H*", "values": "as above"}, {"step": "CH3N(CH3)CH2C(CH3)O* → CH3N(CH3)CH2C(CH3)O(g)", "times": "2", "values": "as above"}, {"step": "2 H* → H2*", "values": "as above"}, {"step": "H2* → H2(g)", "values": "as above"}]}, "by_thermodynamics": {"about": "Each reactant's most favourable overall reaction by itself or with the film, whatever its rate, among the calculated solids and this network's gases, by rev-vdW-DF2's free energy at 300 °C.", "Ni(dmap)2": {"reaction": "179/14 Ni2Si(s) + Ni(dmap)2(g) → 6/7 Ni31Si12(s) + 1/2 Si3N4(s) + SiO2(s) + 4 C(s) + 6 CH4(g)", "electronic energy, and free energy at 200, 300 and 400 °C with each gas at 1 bar, in eV": {"rev-vdW-DF2": [-9.28, -13.01, -13.67, -14.32], "r²SCAN+rVV10": [-9.88, -13.6, -14.26, -14.91], "optB88-vdW": [-10.15, -13.87, -14.53, -15.18], "RPBE": [-9.22, -12.95, -13.61, -14.25]}, "agreement": "The functionals agree on the sign at 300 °C, where they differ by up to 0.92 eV, or 7% of its mean size."}, "Si2H6": {"reaction": "2 Ni2Si(s) + Si2H6(g) → 4 NiSi(s) + 3 H2(g)", "electronic energy, and free energy at 200, 300 and 400 °C with each gas at 1 bar, in eV": {"rev-vdW-DF2": [-1.3, -2.25, -2.41, -2.59], "r²SCAN+rVV10": [-1.14, -2.08, -2.25, -2.43], "optB88-vdW": [-1.09, -2.03, -2.2, -2.38], "RPBE": [-0.76, -1.7, -1.87, -2.04]}, "agreement": "The functionals agree on the sign at 300 °C, where they differ by up to 0.54 eV, or 25% of its mean size."}}, "decomposition_in_the_gas": {"method": "Single points in Gaussian bases in our DFT code, on PBE0-D3(BJ) structures, for the single steps that a search with the learned potential OrbMol-v2 found likeliest. Saddles have transition-state theory's rates, and bonds that break without one a ceiling, from rejoining at every collision. The rates are for 10 Pa of the vapour in 100 Pa of N2, and are forward ones alone, so less is lost where the products rejoin. Surfaces, chains and routes of several steps aren't counted, and can be far faster. Against 5 measured rates of silanes' and aluminium alkyls' eliminations at high pressure, the rates were off by a mean factor of 18.1 in ωB97M-V, 19.8 in PBE0-D3(BJ) and 86.0 in r²SCAN-D4. As free-energy barriers, in ωB97M-V, 8 differences between them of over 0.2 eV (0.68 on average) were 29% off, and 100% had the right sign. So ωB97M-V missed our pass mark (tenfold, with differences under 50% off and 85% right in sign). No transition metal's rate was checked, nor the slowing at low pressure. These rates aren't in the simulation.", "Ni(dmap)2": {"fastest_at_400_°C": "Ni(dmap)2 → NiH(dmap) + CH3N(CH3)CH2C(CH3)O", "doubts": ["Some of these results are doubtful; see the notes after them."], "log10 of the calculated channels' forward rate per second at 200, 300 and 400 °C": {"ωB97M-V": [-4.7, -1.4, 0.9], "PBE0-D3(BJ)": [-3.3, -0.3, 1.9], "r²SCAN-D4": [-3.3, 0.2, 2.5], "ωB97M(2)": [-8.7, -3.2, 0.1], "CCSD(T)": [-6.8, -1.6, 0.8]}, "notes_on_the_results": {"doubts": ["The total lacks Ni(dmap)2 → Ni(dmap)(CH3) + CH3N(CH3)CH2CHO, which has no rate but may be faster.", "The fastest channel, Ni(dmap)2 → NiH(dmap) + CH3N(CH3)CH2C(CH3)O, needs a change of spin, so its real rate may be lower by many powers of ten.", "ωB97M-V's energy of Ni(dmap)2 → NiH(dmap) + CH3N(CH3)CH2C(CH3)O is 44 kJ/mol below CCSD(T)'s 293 (both electronic), so the main value is unsure.", "The energy of Ni(dmap)2 → NiH(dmap) + CH3N(CH3)CH2C(CH3)O by ωB97M(2) lies 49 kJ/mol outside the other functionals' 243 to 262 (all electronic). Either side may be wrong."]}}, "Si2H6": {"fastest_at_400_°C": "Si2H6 → SiH4 + SiH2", "doubts": ["Some of these results are doubtful; see the notes after them."], "log10 of the calculated channels' forward rate per second at 200, 300 and 400 °C": {"ωB97M-V": [-7.6, -3.8, -1.2], "PBE0-D3(BJ)": [-9.8, -5.4, -2.5], "r²SCAN-D4": [-9.9, -5.5, -2.6], "ωB97M(2)": [-8.0, -4.1, -1.5], "CCSD(T)": [-8.0, -4.1, -1.5]}, "notes_on_the_results": {"doubts": ["This molecule is one of the check's. At 327 °C and high pressure, ωB97M-V's rate for single molecules is 25 times too fast."]}}}}, "simulated_growth": {"about": "Simulated every 25 °C. Growth is the metal's atoms a nm² in the last cycle, and counts from 0.15. It's unlimited, as in chemical vapour deposition, if it's over 30 or if a dose of the precursor by itself still deposits over a quarter as much after 200 to 1,900 s of it, on the shared steps, which lack any traps or routes that this cycle's add. That deposit may then still be changing, by tenfold or more. What one reactant deposits otherwise is named at about that share, and etching is a net loss of the metal. Such rates assume an endless supply of gas. Self-limited growth needn't be saturated, since the cycle may clear the residues that stop a reactant by itself. A window is where growth is self-limited, the metal's share of the deposit is within 9 at.% of the film's, the precursor doesn't go on depositing with its residues, and no foreign solid is named. One is named only if it's favoured at the end of every dose (in unlimited growth, of the precursor's), among the elements and the incomplete set of compounds, nearly all binary, that were calculated. The face also has to hold over one atom a nm² of each of its foreign elements, even if only in whole ligands, so a solid may be favoured within a window too. Of several, the one that gains most for each of its atoms is named, though another may be more stable. Wherever growth passed those tests as self-limited, up to five cycles were also run with the precursor's dose 100 times as long, and likewise with that of any co-reactant with Al or Zn. The precursor's part of a deposit is its metal, and that co-reactant's is all the rest. Unless that part was then under 4.5 atoms a nm², or under 7.5 times the usual growth, whole runs followed with the dose 10 and 100 times as long, and one that swings gives its mean. A rise from one length to the next is steep if each usual dose's length adds over 0.15 atoms a nm², and over a quarter of the usual growth. Growth doesn't count as self-limited where that part passes 45 atoms a nm² (80 for the precursor on a metal, with a co-reactant of Si or B, or with one of Al or Zn where the precursor alone deposits under 0.15) with or after a steep rise, even if it then levels off. Where the hundredfold dose gave under 45, but over 13.5 and over 22.5 times the usual growth, a dose 1,000 times as long was run too, which counts only if its own rise is steep. All those runs start from the clean face, which a longer dose can poison sooner, so a rise can be missed. The amounts are given up to 400 °C, and not for the further runs. All four functionals put every checked deposition from a halide, a carbonyl or RuO4 too far uphill, by about half of its enthalpy's mean size, so a lack of growth, or etching, may be false even where they agree.", "doubt": "Any metal from the precursor by itself grows at this compound face's rates, though it would soon cover the face, so such growth may be false. The precursor's carbon has no sink in the model's main runs, so any that stays shuts the face, and limits the growth by assumption. A lack of deposition by the precursor alone, or a window's upper end, is therefore no sign that it's stable. In the other limit, if its carbon can also become graphite with no barrier, which may be too easy, the precursor alone first goes on depositing at 425 °C in rev-vdW-DF2. Only bare C atoms and chains become graphite, so any other fragments can jam the face, and delay that by over 100 K. Near or below the simulated amounts of Si*, DFT's layers rebuild the face or react, so their saturation is unsure, and a real face may go on reacting.", "rev-vdW-DF2": {"outcomes": {"50 to 375 °C": "no growth of Ni2Si, with solid SiO2 favoured", "400 to 450 °C": "self-limited growth, off the film's composition, with solid C favoured", "475 to 500 °C": "unlimited growth, off the film's composition, with solid SiO2 favoured", "525 to 625 °C": "unlimited growth, off the film's composition, with solid C favoured", "650 °C": "unlimited growth, off the film's composition, with solid C favoured; the precursor by itself deposits more if its residues can form Ni3C (which is unstable to its elements at 300 °C, and so stands for an impure film)"}, "°C": [100, 150, 200, 250, 300, 350, 400], "Ni in a cycle": [0, 0.022, 0, 0, 0, 0.013, 1.2], "Si in a cycle": [0, 0.044, 0.0058, 0, 2.4], "Ni from the precursor alone, with no sink for its carbon": [0, 0, 0.026, 0, 0, 0], "Ni from the precursor alone, if its residues can form solids, and its carbon graphite, with no barrier": [0, 0, 0.027, 0, 0, 0, 0.051], "still_changing_in_the_last_cycle": "175 to 200 °C", "C left in broken ligands by its first dose": [15, 13, 12, 15, 15, 14], "at_375_°C_where_the_cycles_give_no_growth": {"most_limiting_step": "CHCHC* → CHC* + CH*, in the dose and purge of Si2H6. Its barrier on the bare face is 1.95 eV. Made ten times faster both ways, it raises the growth a few cycles later from 0.051 to 0.56, the most of 31 tried that pile up no residue. Over the last 20 of 200 more cycles the mean growth is 0.61 with that haste, and 0.054 without."}}, "r²SCAN+rVV10": {"outcomes": {"50 to 375 °C": "no growth of Ni2Si, with solid SiO2 favoured", "400 °C": "no growth of Ni2Si, with solid C favoured", "425 to 475 °C": "self-limited growth, off the film's composition, with solid C favoured", "500 °C": "unlimited growth, off the film's composition, with solid SiO2 favoured; the precursor by itself deposits more if its residues can form Ni3C (which is unstable to its elements at 300 °C, and so stands for an impure film)", "525 to 550 °C": "unlimited growth, off the film's composition, with solid C favoured", "575 to 650 °C": "unlimited growth, off the film's composition, with solid C favoured; the precursor by itself deposits more if its residues can form Ni3C (which is unstable to its elements at 300 °C, and so stands for an impure film)"}, "°C": [100, 150, 200, 250, 300, 350, 400], "Ni in a cycle": [0, 0.0054, 0, 0, 0, 0, 0.057], "Si in a cycle": [0, 0.011, 0, 0, 0, 0, 0.11], "Ni from the precursor alone, with no sink for its carbon": [0, 0, 0, 0, 0, 0, 0], "Ni from the precursor alone, if its residues can form solids, and its carbon graphite, with no barrier": [0, 0.015, 0.015, 0.012, 0.013, 0.014, 0.021], "still_changing_in_the_last_cycle": "150 °C", "earlier_cycles_that_did_grow_where_the_last_doesn't,_if_ten_or_more": {"400 °C": 25}, "C left in broken ligands by its first dose": [14, 14, 13, 14, 14, 14], "at_400_°C_where_the_cycles_give_no_growth": {"left_on_each_nm2": {"CHCHC*": 5.3, "C2*": 0.22}, "most_limiting_step": "dmap* → CH3N(CH3)CH2C(CH3)O* + H*, in the dose and purge of Ni(dmap)2. Its barrier on the bare face is 1.14 eV. Made ten times faster both ways, it raises the growth a few cycles later from 0.057 to 0.34, the most of 30 tried that pile up no residue. Over the last 20 of 200 more cycles the mean growth is 0.33 with that haste, and 0.057 without."}}, "optB88-vdW": {"outcomes": {"50 to 375 °C": "no growth of Ni2Si, with solid SiO2 favoured", "400 to 450 °C": "self-limited growth, off the film's composition, with solid C favoured", "475 to 500 °C": "unlimited growth, off the film's composition, with solid SiO2 favoured", "525 to 650 °C": "unlimited growth, off the film's composition, with solid C favoured"}, "°C": [100, 150, 200, 250, 300, 350, 400], "Ni in a cycle": [0, 0.01, 0.013, 0, 0, 0.0078, 2.3], "Si in a cycle": [0, 0.02, 0.026, 0, 0, 0.016], "Ni from the precursor alone, with no sink for its carbon": [0, 0, 0.027, 0, 0, 0, 0.058], "Ni from the precursor alone, if its residues can form solids, and its carbon graphite, with no barrier": [0, 0, 0.029, 0, 0, 0, 0.048], "still_changing_in_the_last_cycle": "50, 150 to 200 and 400 °C", "C left in broken ligands by its first dose": [15, 14, 11, 14, 15, 15], "at_375_°C_where_the_cycles_give_no_growth": {"left_on_each_nm2": {"Si*": 15, "CHCHC*": 4.3, "O*": 2.5, "C2*": 0.13}, "most_limiting_step": "dmap* → CH3N(CH3)CH2C(CH3)O* + H*, in the dose and purge of Ni(dmap)2. Its barrier on the bare face is 1.17 eV. Made ten times faster both ways, it raises the growth a few cycles later from 0.038 to 0.32, the most of 29 tried that pile up no residue. Over the last 20 of 200 more cycles the mean growth is 0.27 with that haste, and 0.041 without."}}, "RPBE": {"outcomes": {"50 to 75 °C": "no growth of Ni2Si", "100 to 650 °C": "no growth of Ni2Si, with solid C favoured"}, "°C": [100, 150, 200, 250, 300, 350, 400], "Ni in a cycle": [0, 0, 0, 0.0064, 0.0096, 0, 0], "Si in a cycle": [0.0078, 0.0072, 0.0092, 0.013, 0.019, 0, 0], "Ni from the precursor alone, with no sink for its carbon": [0, 0, 0, 0, 0.0057, 0, 0], "Ni from the precursor alone, if its residues can form solids, and its carbon graphite, with no barrier": [0, 0, 0, 0, 0, 0.0092, 0], "still_changing_in_the_last_cycle": "300 to 400 °C", "C left in broken ligands by its first dose": [0.0094, 0.024, 0.034, 0.042, 0.054, 0.065, 0.071], "at_400_°C_where_the_cycles_give_no_growth": {"left_on_each_nm2": {"Si*": 15, "C2*": 1.0}, "most_limiting_step": "Ni(dmap)2* → Ni(dmap)* + dmap*, in the dose and purge of Ni(dmap)2. Its barrier on the bare face is 0.52 eV. Made ten times faster both ways, it raises the growth a few cycles later from 0.0014 to 0.0088, the most of 29 tried that pile up no residue. Over the last 20 of 200 more cycles the mean growth is 0.0042 with that haste, and 0.00081 without."}}, "rev-vdW-DF2, if every adsorbate crowds every other": {"50 to 400 °C": "no growth of Ni2Si", "425 °C": "no growth of Ni2Si; the precursor by itself deposits more if its residues can form Ni3C (which is unstable to its elements at 300 °C, and so stands for an impure film)", "450 °C": "no growth of Ni2Si", "475 °C": "no growth of Ni2Si; the precursor by itself deposits more if its residues can form Ni3C (which is unstable to its elements at 300 °C, and so stands for an impure film)", "500 to 525 °C": "no growth of Ni2Si", "550 to 600 °C": "no growth of Ni2Si; the precursor by itself deposits more if its residues can form Ni3C (which is unstable to its elements at 300 °C, and so stands for an impure film)", "625 to 650 °C": "no growth of Ni2Si"}}, "one_simulated_cycle": {"about": "Cycle 88 of rev-vdW-DF2's simulation at 400 °C, on each nm². Only the largest amounts are given.", "doses": [{"dose": "Ni(dmap)2", "gases_given_off_less_taken_up": {"H2(g)": 2.3, "CH3N(CH3)CH2C(CH3)O(g)": 1.9, "Ni(dmap)2(g)": -1.2, "C2H2(g)": 0.48, "HCN(g)": 0.45, "CO(g)": 0.2, "CH2CO(g)": 0.0058}, "left_after_its_purge": {"Si*": 14, "CHCHC*": 4.9, "C2*": 0.68, "O*": 0.24}, "change_in_solids": {"NiSi(s)": 0.82, "NiSi2(s)": 0.35}}, {"dose": "Si2H6", "gases_given_off_less_taken_up": {"H2(g)": 4.0, "Si2H6(g)": -1.2, "CO(g)": 0.24, "C2H2(g)": 0.17, "C2H4(g)": 0.025}, "left_after_its_purge": {"Si*": 16, "CHCHC*": 4.2, "C2*": 1.4}, "change_in_solids": {"NiSi2(s)": 0.84, "NiSi(s)": -0.82}}]}, "simulated_window_up_to_400_°C": {"rev-vdW-DF2": "none", "r²SCAN+rVV10": "none", "optB88-vdW": "none", "RPBE": "none", "agreement": "No functional has one.", "rev-vdW-DF2, if every adsorbate crowds every other": "none", "self-limited growth, without the window's other conditions": {"rev-vdW-DF2": "400 °C", "r²SCAN+rVV10": "none", "optB88-vdW": "400 °C", "RPBE": "none"}}}